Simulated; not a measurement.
{"film": "amorphous In–Zn oxide (In:Zn = 5:1)", "defect": "an oxygen vacancy", "method": "Plane-wave PAW DFT in VASP 6.6.1, with the potentials In_d, Ga_d_GW, Zn, O and H, at 450 eV, in a periodic amorphous cell of about 72 metal atoms, made self-consistent at the one k-point (¼, ¼, ¼). Each run begins with a rough one in PBEsol, which in a charged cell gives a BRMIX warning, as it starts from neutral atoms. Every run is a single point at a structure that r²SCAN relaxed in our DFT code, in a cell that a learned potential had quenched. A defect's structure is a minimum from a search about one site. It needn't be the lowest there, nor its charge the stable one. The cell has one defect for about 100 O, and a uniform background cancels any charge. Its O are matched to the perfect film's by the least movement, which also names any vacant site, and a distance from the defect is from the nearest of that site and its H. The O K edge is the absorption of X-rays by one O's 1s electron, in the dipole approximation, as the mean of three polarisations. The cell is made self-consistent, without spin, with a whole 1s electron or half of one taken from that O and from the cell, in the meta-GGA r²SCAN or LAK. With that density held, the empty levels are found at four special k-points. A line's energy is its level, plus the cost in total energy of the whole hole in the same functional, plus one constant for each method, which puts crystalline ZnO's highest peak at 537.6 eV, the median of seven published spectra, which span 1.1 eV. Lines are Gaussians, 1 eV wide at half height, and there are no vibrations or excitations of a second electron. Everything is for 528 to 548 eV. The edge is where the cross-section first reaches 0.25 Mb, the mean energy is weighted by it, and a peak is a maximum that stands out by 3% of the highest. An initial-state shift is the depth of r²SCAN's 1s level with no hole, less the mean in the perfect cell. For that, the levels of the half of the atoms that lie furthest from the defect are aligned with the perfect cell's. The O is the hydroxyl's, or at a vacancy the one within 4 Å whose level the vacancy changes most, up or down. It's compared with the O at the same site of the perfect film. A film's spectrum would be the mean over all its O. The initial-state shifts aren't corrected for the charged defect's periodic images or background. In, Ga and Zn count as bonded to O within 2.65, 2.35 and 2.5 Å, and to H within 2.45, 2.2 and 2.25, and H to O within 1.3.", "film's_making": "The film is modelled by 7 cubic, periodic and stoichiometric cells of 174 atoms, with no surface and no hydrogen of their own. A learned potential cooled each from a melt, at 30 K/ps from 1,900 to 700 K, at no pressure. Most compositions were cooled more slowly, but those like this one then tend to crystallise. 1 more of this film's cells was dropped for beginning to crystallise. r²SCAN relaxed the cells to zero pressure, though a cube keeps a shear stress of about 1 GPa, and aged them: it put a vacancy (neutral, and +2) or a proton at each O, or a hydride beside each metal atom, relaxed, undid that and relaxed again, and kept any form that was over 0.04 eV lower with no O–O or metal–metal bond. A wider search can still find lower ones. A sputtered or ALD film isn't made so, and its structure may differ.", "known_errors": "At three sites in r²SCAN with a whole hole, a 3×3×3 mesh in place of the four k-points changed the cross-section by 1% on average, and moved the edge and peaks by at most 0.1 eV, though a faint peak can come or go. No larger cell was tried, and no second code has repeated a spectrum.", "lab_check": "Six measured peaks of crystalline β-Ga₂O₃, In₂O₃ and Mg(OH)₂ were compared with our nearest ones. On the scale that we had fixed beforehand, from the highest peaks of ZnO and MgO, r²SCAN's with a whole hole were 1.0 eV off on average, or 30% of the peaks' spacing, which misses our bar of 15%. That matched different peaks of MgO, so after seeing the spectra we set the scale here on ZnO alone. On it the miss is 0.5 eV (15%) with a whole hole in either functional, which is no fresh test. Half a hole does as well on the oxides, but gives no separate first peak in the hydroxide. The heights weren't checked, and we found no measured spectrum of a film like these or of a defect.", "series": "O K edges: oxygen vacancies in amorphous In–Zn oxide (In:Zn = 5:1)", "cell": {"name": "cell 7, site 101, from a later search", "atoms_with_no_defect": "In60 Zn12 O102", "side_Å": 13.26, "film's_density_g/cm³": 6.63}, "charge": "+2", "metals_about_the_vacant_site_in_the_perfect_film": "In4", "atoms_within_4_Å_of_the_defect_or_described_below,_by_their_numbers_in_this_cell,_xyz_in_Å": "the vacant site: 0.00 0.00 0.00; O 75: 1.07 0.15 -0.95; In 29: -0.58 -0.92 -1.89; In 6: 1.59 -1.56 0.14; O 156: -2.19 -0.62 -0.53; In 15: -1.94 1.14 0.68; In 7: 1.47 1.90 0.17; O 96: -0.37 2.37 0.99; O 164: 1.77 -0.41 1.88; In 2: -0.08 -1.01 2.79; O 158: -1.98 -0.34 2.20; O 109: 0.67 -2.65 -1.33; O 117: -1.40 0.99 -2.54; O 124: 0.23 -2.77 1.55; O 171: 1.04 3.22 -1.53; O 135: 2.45 2.43 1.93; O 160: 3.69 -1.47 0.08; O 98: -3.26 2.16 -0.71", "about_this_form": ["The perfect film here is a lower form of the cell, to which the search for this defect led."], "O": "atom 160", "is": "the most changed O within 4 Å", "neighbours_(and_how_many_O_each_metal_has)": "Zn at 1.99 Å (4 O), In at 2.10 Å (5 O), In at 2.20 Å (5 O), In at 2.38 Å (5 O)", "from_the_defect_Å": 3.97, "in_the_perfect_film": "Zn at 1.94 Å (4 O), In at 2.10 Å (6 O), In at 2.29 Å (5 O), In at 2.34 Å (5 O)", "moved_from_there_Å": 0.17, "initial-state_shift_in_r²SCAN_eV": 0.75, "of_which_the_change_from_the_perfect_film_eV": 0.46, "absorption_in_the_perfect_film": {"cross-section_in_Mb_at_every_0.5_eV_from_528_eV": {"r²SCAN, whole hole": "0.00 0.00 0.00 0.00 0.01 0.04 0.11 0.24 0.45 0.69 0.86 0.94 0.92 0.85 0.80 0.73 0.62 0.53 0.51 0.64 0.73 0.69 0.65 0.64 0.66 0.65 0.58 0.49 0.43 0.40 0.38 0.34 0.31 0.30 0.28 0.28 0.27 0.26 0.27 0.28 0.32", "r²SCAN, half a hole": "0.00 0.00 0.00 0.01 0.03 0.08 0.17 0.30 0.47 0.64 0.84 1.03 1.02 0.95 0.91 0.82 0.68 0.60 0.69 0.81 0.82 0.80 0.79 0.83 0.85 0.81 0.71 0.63 0.59 0.55 0.49 0.42 0.39 0.35 0.33 0.32 0.30 0.30 0.30 0.33 0.36", "LAK, whole hole": "0.00 0.00 0.00 0.00 0.01 0.04 0.12 0.26 0.49 0.71 0.85 0.92 0.92 0.84 0.80 0.72 0.60 0.49 0.48 0.60 0.69 0.65 0.61 0.59 0.62 0.64 0.57 0.48 0.43 0.40 0.37 0.35 0.31 0.29 0.27 0.26 0.26 0.25 0.26 0.28 0.32"}, "peaks_in_eV_(and_Mb)": {"r²SCAN, whole hole": "533.6 (0.95), 538.0 (0.73), 540.2 (0.67)", "r²SCAN, half a hole": "533.7 (1.05), 537.8 (0.83), 539.9 (0.85)", "LAK, whole hole": "533.7 (0.93), 538.0 (0.69), 540.3 (0.64)"}, "edge_eV": {"r²SCAN, whole hole": 531.53, "r²SCAN, half a hole": 531.32, "LAK, whole hole": 531.46}, "mean_energy_eV": {"r²SCAN, whole hole": 538.17, "r²SCAN, half a hole": 538.35, "LAK, whole hole": 538.12}}, "absorption_with_the_defect": {"cross-section_in_Mb_at_every_0.5_eV_from_528_eV": {"r²SCAN, whole hole": "0.00 0.00 0.00 0.00 0.00 0.02 0.09 0.25 0.52 0.81 1.01 1.07 0.97 0.84 0.72 0.69 0.65 0.58 0.52 0.52 0.68 0.75 0.61 0.50 0.48 0.50 0.48 0.44 0.40 0.36 0.34 0.36 0.37 0.36 0.36 0.33 0.33 0.30 0.28 0.31 0.35", "r²SCAN, half a hole": "0.00 0.00 0.00 0.00 0.01 0.06 0.16 0.32 0.52 0.73 0.97 1.16 1.20 1.01 0.86 0.85 0.78 0.65 0.58 0.73 0.91 0.85 0.72 0.66 0.66 0.63 0.58 0.55 0.49 0.44 0.45 0.45 0.44 0.42 0.39 0.38 0.35 0.32 0.34 0.36 0.37", "LAK, whole hole": "0.00 0.00 0.00 0.00 0.01 0.03 0.10 0.29 0.57 0.85 1.01 1.04 0.94 0.81 0.71 0.69 0.61 0.54 0.49 0.49 0.65 0.72 0.57 0.46 0.45 0.47 0.47 0.43 0.39 0.36 0.34 0.36 0.37 0.37 0.35 0.32 0.31 0.29 0.27 0.31 0.34"}, "peaks_in_eV_(and_Mb)": {"r²SCAN, whole hole": "533.4 (1.07), 538.3 (0.76)", "r²SCAN, half a hole": "533.8 (1.21), 538.1 (0.91)", "LAK, whole hole": "533.3 (1.05), 538.3 (0.73), 540.7 (0.48)"}, "edge_eV": {"r²SCAN, whole hole": 531.5, "r²SCAN, half a hole": 531.31, "LAK, whole hole": 531.42}, "mean_energy_eV": {"r²SCAN, whole hole": 538.14, "r²SCAN, half a hole": 538.24, "LAK, whole hole": 538.07}}, "change_from_the_perfect_film_eV": {"edge": {"r²SCAN, whole hole": -0.03, "r²SCAN, half a hole": -0.01, "LAK, whole hole": -0.04}, "mean energy": {"r²SCAN, whole hole": -0.04, "r²SCAN, half a hole": -0.11, "LAK, whole hole": -0.05}}, "run_times": ["r²SCAN ground state, with core levels and field gradients, in VASP, 2 runs (173 to 174 atoms): 507 to 649 s each on 16 vCPUs (Intel Xeon).", "r²SCAN single point with a core hole, and its absorption at that density, in VASP, 2 runs (173 to 174 atoms): 1,917 to 2,144 s each on 16 vCPUs (AMD EPYC, Intel Xeon).", "r²SCAN single point with half a core hole, and its absorption at that density, in VASP, 2 runs (173 to 174 atoms): 1,935 to 2,183 s each on 16 vCPUs (Intel Xeon).", "LAK single point with a core hole, and its absorption at that density, in VASP, 2 runs (173 to 174 atoms): 2,145 to 2,562 s each on 16 vCPUs (Intel Xeon).", "LAK ground state, with core levels and field gradients, in VASP, 2 runs (173 to 174 atoms): 748 to 1,079 s each on 16 vCPUs (AMD EPYC)."]}